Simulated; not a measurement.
{"fragment": "SiH3", "formula": "SiH3", "covered_by": "Si*, 10 in the cell, or 9.9 a nm²", "face": "Rh(111)", "about": "Part of a network of reactions for the thermal atomic layer deposition of Rh on itself. The slab was cut from the crystal at rev-vdW-DF2's lattice (a = 3.811 Å), and is 6.6 Å thick, with its lowest 50% of atoms held. In rev-vdW-DF2's tests of this slab with Cl, CO and an adatom, a finer k-mesh than the energies' moved an energy of adsorption by up to 0.01 eV (0.6%), a wider cell (where the site was the same) by 0.04 eV (2.1%), and more held layers by 0.06 eV (3.0%), where the percentages are of those energies' mean size. The clean slab has no moment in rev-vdW-DF2, but r²SCAN+rVV10 has a magnetic state that is 3 meV an atom lower, which isn't used.", "method": "Plane-wave PAW DFT in our DFT code. rev-vdW-DF2 made the structures and vibrations, from starts that learned potentials proposed, and r²SCAN+rVV10, optB88-vdW and RPBE are single points on those structures. optB88-vdW is close kin to rev-vdW-DF2, so their agreement shows little. RPBE has no dispersion, so it binds large fragments too weakly, to the slab and to each other. A star marks what is adsorbed. Energies are electronic, with no zero-point energy unless they say so. PET-MAD ran with D3 dispersion. The slab is Rh64, with its lowest 32 atoms held, in a cell of 1.01 nm² by 25 Å, with a dipole correction. Its k-mesh is 2×2 shifted for structures and 3×3 shifted for energies, which are extrapolated from a Gaussian smearing of 0.2 eV. Each energy had a search for lower electronic states. rev-vdW-DF2's also tested for a magnet, and the other methods have spin only where it found one. In a bond or a structure the slab's atoms are marked (s) and the layer's (l), and z is from the slab's highest atom under the layer alone. Atoms count as bonded within 1.22 times the sum of their covalent radii plus 0.1 Å, and hollows of different stacking aren't told apart. Wavenumbers are with the slab held still, so by the reduced mass the stretch of a bond to one of its atoms is too low, by up to about half where that atom is much the lighter. The layer is held still too, so the stretch of a heavy atom's bond to one of its light atoms can be several times too low. The layer serves as the surface. Its atoms stay near their places in the lowest arrangement found in which all touch the slab, and none of the slab's moves by over about 1.8 Å. Each energy is taken against that layer alone. Whatever the equation names is added to the whole layer. Whether such a layer would form, or last at a process's temperature, isn't tested here.", "the_layer_alone_in_rev-vdW-DF2": {"copies_by_their_bonds": {"Si to 3 Rh": 10}, "contacts_of_bonding_length_between_copies": {"Si–Si": 10}}, "known_errors": ["Against 9 binding energies of H, O and small molecules on Ru, Rh and Ir, derived from measurements, the mean absolute error was 0.33 eV (29% of the mean size) in rev-vdW-DF2, 0.49 (43%) in r²SCAN+rVV10, 0.33 (29%) in optB88-vdW and 0.29 (25%) in RPBE. In rev-vdW-DF2, all of them were too strong. RPBE's error is mostly that of NH₃ and two alkanes, which it binds too weakly or not at all. In rev-vdW-DF2, 7 differences between them of over 0.2 eV (0.61 on average) were 25% off, and 100% had the right sign. So rev-vdW-DF2 missed our pass mark (0.2 eV and 25%, with differences under 50% off and 85% right in sign). Trends between faces are barely tested. No measured case had a halogen, a precursor or a large ligand, or was on Mo or a compound.", "That check is of clean faces. Among spectators only two values were checked, water's binding among O on Ru and CO's barrier to burning among O on Rh (with 0.44 of a layer, against the measured 0.5), and the mean absolute error was 0.18 eV (20% of the mean size) in rev-vdW-DF2, 0.33 (37%) in r²SCAN+rVV10, 0.18 (21%) in optB88-vdW and 0.27 (30%) in RPBE. These are too few for a pass.", "A lower arrangement may exist. A fragment that is no step's reactant has seldom had such a start.", "Of 161 random states and tops on covered faces, a search twice as long from another seed found one lower by over 0.1 eV for 29 (18%), by 1.12 eV at most, and only a higher one for 25. It found one for 1 of the 2 that had none.", "In 14 random cases with no spin in the narrower cells, VASP's r²SCAN+rVV10 gave the saddles' heights over their two ends within 0.008 eV of this program's on average (1.0% of their mean size), and 0.04 eV at worst."], "search": "The learned potential PET-MAD relaxed 32 starts, and then 16 changes to the lowest. Another learned potential relaxed the lowest again, with more starts. DFT relaxed 5 of the proposed structures.", "reaction": "SiH4(g) → SiH3* + 0.5 H2(g)", "its_energy_eV": {"covered": {"rev-vdW-DF2": -0.79, "r²SCAN+rVV10": -0.95, "optB88-vdW": -0.78, "RPBE": -0.42, "range": "0.53 eV, 72% of their mean size (0.17 eV without RPBE)", "signs": "agree"}}, "in_rev-vdW-DF2": {"bonded": "Si to 1 Si", "bonds_to_the_slab_Å": {"Si1–Si(l)": [2.35]}, "own_bonds_Å": {"Si1–H2": 1.49, "Si1–H3": 1.49, "Si1–H4": 1.49}, "bader_charge_e": 0.22, "bader_charges_e": {"Si1": 2.13, "H2": -0.64, "H3": -0.64, "H4": -0.64}, "work_function_eV": {"the_layer_alone": 5.16, "with_it": 4.91}, "wavenumbers_cm-1": "65 71 162 283 467 470 811 888 896 2141 2159 2166", "structure_Å": "Si1 0.00 0.00 4.08; H2 0.15 1.41 4.54; H3 1.08 -0.85 4.65; H4 -1.34 -0.54 4.46; Si(l) 0.15 0.01 1.73"}, "notes": ["On the clean face it relaxed to 3 H* + Si*."], "run_times": ["a search for a fragment's layers with the learned potential PET-MAD (84 atoms): 1,274 s on 16 vCPUs (AMD EPYC).", "anneals by molecular dynamics, and relaxations with a learned potential, and not DFT (74 atoms): 108 s on one shared H100.", "relaxations with a learned potential, and not DFT, 2 runs (74 to 78 atoms): 1 to 9 s each on one shared H100.", "rev-vdW-DF2 relaxation of a slab in our DFT code, 9 runs (74 to 78 atoms): 38 to 154 s each on 16 vCPUs (AMD EPYC, Intel Xeon).", "rev-vdW-DF2 single point on a slab in our DFT code, with a search for lower electronic states, 4 runs (74 to 78 atoms): 53 to 728 s each on 16 vCPUs (AMD EPYC, Intel Xeon).", "a search for a fragment's poses with the learned potential PET-MAD (78 atoms): 218 s on 16 vCPUs (Intel Xeon).", "r²SCAN+rVV10 single point on a slab in our DFT code, with a search for lower electronic states, 2 runs (74 to 78 atoms): 214 to 290 s each on 16 vCPUs (Intel Xeon).", "optB88-vdW single point on a slab in our DFT code, with a search for lower electronic states, 2 runs (74 to 78 atoms): 72 to 93 s each on 16 vCPUs (Intel Xeon).", "RPBE single point on a slab in our DFT code, with a search for lower electronic states, 2 runs (74 to 78 atoms): 74 to 170 s each on 16 vCPUs (AMD EPYC, Intel Xeon).", "rev-vdW-DF2 force constants of an adsorbate by finite differences in our DFT code (78 atoms): 289 s on 16 vCPUs (AMD EPYC)."]}